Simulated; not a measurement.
{"formula": "Sr3Pd4Si2", "space_group": "C2/m", "property": "relaxed structure and formation energy", "method": {"name": "r²SCAN", "program": "dft", "known_error": "On alloys and other crystals with few anions or none in our tests, it missed measured formation enthalpies by 0.05 eV per atom and volumes by 1.5% on average. Its competing phases and elements may have used any of our builds. Put on one zero, their energies agreed within 0.13 meV per atom in nine of ten, but about one magnetic run in fifty ended in another state."}, "notes": ["A learned potential took the relaxation's first steps, and DFT finished it. No distortion of lower symmetry was looked for, except any that an order of spins or orbitals brings, so the crystal may be unstable against one.", "The hull is built from a list of measured and predicted phases of these elements, in the same method. Most of those were relaxed by a learned potential and then loosely by DFT, which in a few left the potential's cell as it was.", "In our tests the cohesive energies of 22 transition metals missed by 0.4 eV per atom on average, and a compound carries its elements' errors in proportion.", "The states at the Fermi level are averaged over about 0.1 eV.", "A label such as Sr1 counts that element's sites, in the structure's order.", "The formation energy is relative to fcc Sr (ferromagnetic in r²SCAN, unlike the real metal; the moments lower that metal by about 8 meV per Sr atom), fcc Pd (ferromagnetic in r²SCAN, unlike the real metal; the moments lower that metal by about 10 meV per Pd atom) and diamond Si."], "values": {"formation_energy_eV_per_atom": -0.717, "energy_above_hull_meV_per_atom": 47, "cohesive_energy_eV_per_atom": 4.18, "band_gap_eV": 0.0, "states_at_fermi_level_per_eV_per_atom": 0.48, "unenhanced_sommerfeld_coefficient_mJ_per_K2_per_mol_of_atoms": 1.13, "density_g_per_cm3": 6.13, "volume_Å3_per_atom": 22.42, "magnetic_order": "none", "dimensions_of_bonding": 3, "is_polar": false, "nearest_neighbours_Å": {"Pd–Si": 2.49, "Sr–Pd": 3.13}, "neighbours": {"Sr1": "8 Pd (2 at 3.25, 4 at 3.27 and 2 at 3.49 Å), 6 Si (2 at 3.61 and 4 at 3.68 Å) and 4 Sr at 3.96 Å", "Sr2": "6 Pd at 3.13 to 3.23 Å, 4 Si (1 at 3.36, 1 at 3.48 and 2 at 3.63 Å) and 5 Sr (1 at 3.65, 2 at 3.82 and 2 at 3.96 Å)", "Pd1": "2 Si at 2.54 Å, 2 Pd at 2.70 and 2.99 Å and 6 Sr at 3.16 to 3.49 Å", "Pd2": "3 Si (2 at 2.49 and 1 at 2.52 Å), 3 Pd (2 at 2.69 and 1 at 2.70 Å) and 4 Sr (1 at 3.13, 1 at 3.25 and 2 at 3.27 Å)", "Si": "5 Pd (2 at 2.49, 1 at 2.52 and 2 at 2.54 Å) and 7 Sr at 3.36 to 3.68 Å"}, "lowest_mixture_of_other_formulas": [{"formula": "Sr2Pd2Si", "space_group": "Fdd2", "share_of_atoms": 0.556, "formation_energy_eV_per_atom": -0.747, "structure_is_by_analogy": true}, {"formula": "SrPd2Si", "space_group": "Cmcm", "share_of_atoms": 0.444, "formation_energy_eV_per_atom": -0.787, "structure_is_by_analogy": true}], "energy_above_that_mixture_meV_per_atom": 47}, "structure": {"cell": {"a": 11.1, "b": 4.242, "c": 8.773, "beta": 102.39}, "sites": [["Sr", "2a", 0, 0, 0], ["Sr", "4i", 0.3815, 0, 0.6156], ["Pd", "4i", 0.097, 0, 0.6474], ["Pd", "4i", 0.2711, 0, 0.9152], ["Si", "4i", 0.3177, 0, 0.2095]], "relaxed_in": "r²SCAN", "before_relaxation": {"source": "a calculated one from the Alexandria database", "space_group": "C2/m", "cell": {"a": 11.238, "b": 4.238, "c": 8.87, "beta": 102.19}, "sites": [["Sr", "2a", 0, 0, 0], ["Sr", "4i", 0.3809, 0, 0.616], ["Pd", "4i", 0.0951, 0, 0.6463], ["Pd", "4i", 0.2709, 0, 0.9134], ["Si", "4i", 0.3194, 0, 0.2068]]}}, "notes_on_the_results": {"notes": ["Another structure of this formula, one from Alexandria in space group C2/m too but with its atoms arranged differently, lies 14 meV per atom below the crystal. That structure has a formation energy of −0.731 eV per atom and 23.1 Å³ per atom, and is listed with 9 atoms in its primitive cell. On its own mesh of k-points, that structure's gap is zero in r²SCAN.", "No lower state came from starting with parallel spins."]}, "run_times": {"relaxation_and_ground_state": ["The learned potential PET-MAD, first guess at the structure, which DFT may not use (9 atoms): 12 s on 4 vCPUs (AMD EPYC).", "r²SCAN single point, 2 runs (9 atoms): 12 s (192 k-points, light settings) and 17 s (48 k-points, spin-polarised) on 4 vCPUs (Intel Xeon).", "r²SCAN single point, 3 runs (9 atoms): from 6 s (192 k-points, spin-polarised, light settings) to 8 s (480 k-points) on 16 vCPUs (AMD EPYC), summing to 21 s.", "r²SCAN relaxation, 2 runs (9 atoms): 10 s (200 k-points, 6 steps) and 14 s (480 k-points, 5 steps) on 16 vCPUs (AMD EPYC).", "r²SCAN single point with band energies (9 atoms, 240 k-points, bands at 347 k-points): 8 s on 16 vCPUs (AMD EPYC).", "Together these used 17 vCPU-minutes."]}}